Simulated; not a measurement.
{"material": "amorphous Si₆₄Al₂₉B₇ oxynitride with 59% N", "family": "silicate glasses and oxynitrides", "design": {"base": "Si", "second": "B", "second_percent": 7, "third": "Al", "third_percent": 29, "fourth": null, "fourth_percent": 0, "nitrogen": 59}, "nominal_atomic_percent": {"Al": 12.06, "B": 2.91, "N": 34.47, "O": 23.96, "Si": 26.61}, "method": "One cell of this glass, which learned potentials quenched from the melt and DFT then relaxed. One cell's values scatter about the glass's. Springs kept the hot anions from pairing. So fast a quench leaves more disorder than a real glass has, and the composition may really crystallise or unmix. VASP then calculated the cells in r²SCAN+rVV10 at one k-point, without spin. A cell counts as relaxed if no force is over 0.15 eV/Å. A learned potential proposes how the ions follow a strain or a field, and directions in which it slides are pinned. That can leave one cell's modulus a fifth too high. The moduli are Voigt's averages, an upper bound. Neighbours are counted within 1.32 times the cation's usual distance to its three nearest anions, and their means are over the cations. The mean bond length averages each kind of bond's median. The formation energy is from the elements' crystals and molecules, whose runs had their own cutoff and k-meshes, with no correction. The electrons' responses are plain r²SCAN's. The spectrum is of independent electrons on a finer mesh, with the empty bands raised by HSE06's shift. Tauc's line is fitted where α is 30,000 to 200,000 per cm, and no gap is given where it ends well below the cells' lowest transitions. The index is at 633 nm, from ε∞ in a finite field, with that spectrum's dispersion.", "check_against_measurements": {"summary": "Against measurements on dense films and bulk glasses of oxides and oxynitrides, this method's mean error, and its root-mean-square error in a change, were: density 1% low and 5% (45 cases); Young's modulus 18% low and 21% (29 cases); index 1% high and 3% (34 cases); dielectric constant κ 3% low and 37% (76 cases); Tauc gap 13% low and 23% (31 cases, and 1 with no value). Over amorphous materials of all sorts, they were 1% high and 2% for 50 bond lengths, and 1% high and 13% for 53 coordination numbers. No formation energy or thermal conductivity was compared.", "properties": {"density": {"bar": "met", "least_change_taken_as_resolved": "12%"}, "Young's modulus": {"bar": "missed, with an error in a change of 21% (23% among films), against a bar of 11% and 64% for predicting no change", "least_change_taken_as_resolved": "26%"}, "refractive index": {"bar": "missed, with an error in a change of 4.1% among films, against a bar of 3.5% and 19% for predicting no change", "least_change_taken_as_resolved": "7%"}, "dielectric constant κ": {"bar": "missed, with an error in a change of 37% (45% among films), against a bar of 15% and 90% for predicting no change", "least_change_taken_as_resolved": "57%"}, "Tauc gap": {"bar": "missed, with an error in a change of 23%, against a bar of 9% and 39% for predicting no change", "least_change_taken_as_resolved": "26%"}, "mean bond length": {"bar": "missed, with an error in a change of 2.7% among films, against a bar of 2% and 22% for predicting no change", "least_change_taken_as_resolved": "4%"}, "mean coordination number": {"bar": "missed, with an error in a change of 13% (15% among films), against a bar of 10% and 69% for predicting no change", "least_change_taken_as_resolved": "17%"}}}, "atoms_in_the_cell": {"Al": 12, "B": 3, "N": 35, "O": 24, "Si": 27}, "density_g_per_cm3": 2.8, "youngs_modulus_gpa": 155.395, "mean_coordination": 3.976, "mean_bond_length_angstrom": 1.735, "formation_energy_ev_per_atom": -1.819, "static_dielectric_constant": 7.045, "refractive_index": 1.829, "tauc_gap_ev": 4.829, "bulk_modulus_gpa": 107.556, "shear_modulus_gpa": 61.704, "electronic_dielectric_constant": 3.268, "hse06_gap_between_levels_at_gamma_ev": 3.949, "failures": [], "structure_from_the_learned_potential": {"cubic_cell_side_angstrom": 10.583, "positions_angstrom": {"Al": [[4.159, 5.518, 5.451], [1.484, 9.621, 1.796], [6.947, 2.207, 6.854], [7.609, 10.436, 9.19], [5.193, 9.139, 8.721], [2.422, 5.583, 9.079], [5.146, 7.853, 5.644], [8.755, 10.302, 1.456], [2.02, 7.7, 6.953], [0.146, 5.086, 6.966], [7.304, 1.311, 4.31], [10.117, 2.57, 5.743]], "B": [[2.892, 7.114, 4.4], [3.077, 10.411, 7.957], [1.138, 9.96, 7.386]], "N": [[5.917, 7.747, 3.985], [9.333, 6.009, 3.215], [3.352, 7.315, 5.788], [1.323, 9.877, 10.563], [5.665, 9.621, 1.985], [2.168, 0.455, 7.084], [7.239, 0.559, 7.523], [8.307, 8.66, 6.759], [9.602, 3.271, 1.872], [6.384, 3.869, 7.605], [7.458, 1.048, 2.148], [1.825, 7.018, 10.207], [1.775, 2.129, 2.047], [1.053, 1.922, 4.992], [9.742, 5.918, 0.537], [9.914, 8.597, 4.294], [0.236, 1.941, 10.104], [4.282, 0.223, 8.581], [6.19, 5.263, 2.601], [9.873, 6.521, 6.09], [7.123, 10.108, 4.646], [7.582, 5.109, 5.243], [4.391, 1.263, 0.939], [4.099, 8.654, 10.108], [6.903, 8.723, 9.125], [0.749, 8.954, 6.264], [9.028, 10.408, 10.266], [3.623, 1.86, 3.657], [9.863, 4.558, 8.589], [0.717, 2.954, 7.318], [1.569, 10.272, 3.54], [3.701, 6.146, 3.742], [8.19, 8.718, 2.297], [5.084, 4.069, 4.842], [2.378, 9.049, 8.175]], "O": [[5.855, 1.75, 5.408], [1.564, 6.071, 7.544], [3.401, 2.675, 6.254], [1.738, 7.678, 4.005], [10.233, 0.636, 1.893], [2.999, 8.779, 1.845], [4.954, 7.099, 1.461], [10.155, 4.273, 5.316], [4.647, 2.779, 9.297], [5.641, 5.003, 10.239], [3.966, 5.163, 8.32], [6.923, 3.353, 0.938], [5.601, 9.091, 6.765], [1.027, 5.389, 1.928], [0.241, 8.003, 1.817], [1.701, 4.127, 9.667], [0.065, 10.4, 8.17], [4.226, 3.772, 1.58], [7.353, 3.074, 3.513], [6.305, 0.694, 10.238], [9.389, 7.38, 8.952], [7.512, 6.243, 7.931], [8.419, 2.076, 5.628], [5.534, 6.243, 6.375]], "Si": [[0.778, 6.664, 0.891], [0.021, 0.158, 9.774], [4.443, 2.533, 4.992], [7.104, 9.869, 6.375], [0.482, 3.275, 9.023], [3.512, 2.35, 1.965], [7.947, 7.815, 8.229], [0.244, 2.043, 1.267], [6.829, 5.308, 6.794], [6.776, 9.042, 3.274], [9.506, 5.877, 9.495], [9.717, 8.19, 5.943], [9.456, 7.775, 2.884], [5.681, 4.421, 1.172], [4.731, 1.269, 9.795], [0.971, 9.052, 4.497], [1.912, 2.009, 6.473], [9.995, 4.973, 1.967], [9.198, 5.557, 4.881], [6.527, 4.436, 4.053], [2.39, 8.682, 9.891], [4.445, 8.605, 1.174], [1.899, 1.346, 3.653], [5.19, 4.229, 8.842], [5.139, 6.591, 2.971], [5.934, 0.552, 1.335], [7.951, 2.706, 1.98]]}}, "structure_relaxed_by_dft": {"cubic_cell_side_angstrom": 10.565, "positions_angstrom": {"Al": [[4.143, 5.499, 5.46], [1.468, 9.588, 1.793], [6.937, 2.207, 6.85], [7.598, 10.422, 9.175], [5.187, 9.132, 8.698], [2.416, 5.565, 9.067], [5.132, 7.833, 5.645], [8.743, 10.278, 1.454], [2.012, 7.677, 6.942], [0.144, 5.067, 6.959], [7.291, 1.316, 4.311], [10.103, 2.561, 5.734]], "B": [[2.877, 7.086, 4.384], [3.088, 10.404, 7.927], [1.154, 9.944, 7.371]], "N": [[5.888, 7.74, 3.983], [9.314, 6.001, 3.21], [3.342, 7.287, 5.779], [1.326, 9.864, 10.546], [5.645, 9.607, 1.98], [2.181, 0.454, 7.048], [7.227, 0.559, 7.514], [8.278, 8.632, 6.739], [9.586, 3.257, 1.872], [6.388, 3.861, 7.606], [7.445, 1.041, 2.137], [1.817, 7.001, 10.183], [1.776, 2.128, 2.041], [1.053, 1.921, 4.975], [9.712, 5.909, 0.53], [9.887, 8.575, 4.285], [0.234, 1.933, 10.091], [4.283, 0.237, 8.558], [6.195, 5.259, 2.601], [9.864, 6.508, 6.088], [7.106, 10.099, 4.635], [7.581, 5.104, 5.244], [4.385, 1.27, 0.937], [4.097, 8.64, 10.085], [6.892, 8.711, 9.12], [0.744, 8.941, 6.25], [9.014, 10.391, 10.247], [3.625, 1.863, 3.65], [9.84, 4.541, 8.579], [0.712, 2.941, 7.305], [1.573, 10.249, 3.533], [3.689, 6.117, 3.731], [8.163, 8.704, 2.285], [5.088, 4.069, 4.845], [2.379, 9.032, 8.157]], "O": [[5.842, 1.745, 5.409], [1.555, 6.052, 7.532], [3.385, 2.703, 6.243], [1.721, 7.654, 3.995], [10.22, 0.627, 1.901], [2.983, 8.745, 1.829], [4.957, 7.083, 1.456], [10.151, 4.261, 5.302], [4.631, 2.792, 9.296], [5.645, 5.021, 10.217], [3.96, 5.16, 8.303], [6.915, 3.352, 0.929], [5.577, 9.083, 6.76], [1.026, 5.374, 1.916], [0.231, 7.998, 1.806], [1.705, 4.103, 9.654], [0.076, 10.381, 8.155], [4.224, 3.78, 1.571], [7.325, 3.06, 3.504], [6.293, 0.694, 10.217], [9.396, 7.384, 8.931], [7.52, 6.221, 7.954], [8.406, 2.079, 5.619], [5.538, 6.234, 6.377]], "Si": [[0.77, 6.653, 0.879], [0.025, 0.154, 9.756], [4.44, 2.54, 4.99], [7.088, 9.857, 6.366], [0.474, 3.267, 9.008], [3.507, 2.359, 1.961], [7.941, 7.809, 8.228], [0.246, 2.038, 1.267], [6.832, 5.299, 6.796], [6.752, 9.03, 3.272], [9.446, 5.864, 9.469], [9.698, 8.174, 5.935], [9.426, 7.761, 2.871], [5.682, 4.434, 1.167], [4.721, 1.278, 9.777], [0.963, 9.033, 4.486], [1.909, 2.01, 6.458], [9.973, 4.965, 1.96], [9.197, 5.549, 4.877], [6.526, 4.437, 4.053], [2.386, 8.664, 9.874], [4.435, 8.585, 1.167], [1.903, 1.341, 3.645], [5.189, 4.233, 8.831], [5.123, 6.574, 2.969], [5.92, 0.551, 1.33], [7.937, 2.695, 1.969]]}}, "run_times": ["melt and quench on the learned potential PET-MAD-S 1.6 (with VASP's single points, to correct its pressure), 6 runs (96 to 101 atoms): 6,507 to 10,074 s each on 4 vCPUs (AMD EPYC).", "r²SCAN+rVV10 relaxation in VASP, 6 runs (96 to 101 atoms): 271 to 456 s each on 16 vCPUs (AMD EPYC, Intel Xeon).", "r²SCAN response to a field in VASP, 4 runs (96 to 101 atoms): 451 to 1,270 s each on 16 vCPUs (AMD EPYC, Intel Xeon).", "r²SCAN+rVV10 force constants in VASP, 4 runs (96 to 101 atoms): 659 to 1,013 s each on 16 vCPUs (AMD EPYC).", "r²SCAN+rVV10 elastic constants in VASP, 6 runs (96 to 101 atoms): 576 to 1,180 s each on 16 vCPUs (AMD EPYC, Intel Xeon).", "HSE06 levels in VASP, 4 runs (96 to 101 atoms): 107 to 253 s each on 16 vCPUs (AMD EPYC, Intel Xeon).", "r²SCAN optical spectrum in VASP, 4 runs (96 to 101 atoms): 440 to 899 s each on 16 vCPUs (AMD EPYC, Intel Xeon)."]}